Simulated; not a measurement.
{"formula": "BaLaAg2", "space_group": "P4/mmm", "property": "Bader charges", "method": {"name": "r²SCAN, with Bader's analysis of the density", "program": "our DFT code", "known_error": "In our tests on over 100 crystals, our DFT code's and VASP's mean charges of an element differed by 0.01 e in the median, and by about 0.3 e at most, in perchlorates, where our DFT code's match a calculation with all the electrons."}, "notes": ["A Bader charge is not an oxidation state: in a salt it's usually smaller, and in an alloy it also counts how the atoms share the space.", "Our own script averages the atoms' charges, and gives any maximum of the density on a bond between two like atoms of a non-metal or metalloid to those atoms.", "Electrons between the atoms, as in an electride, count as an atom's unless the density has a maximum there."], "values": {"mean_charges_e": {"Ba": 1.11, "La": 1.35, "Ag": -1.23}, "mean_basin_volumes_Å3": {"Ba": 30.8, "La": 24.7, "Ag": 34.0}}, "structure": {"cell": {"a": 3.946, "c": 7.928}, "sites": [["Ba", "1a", 0, 0, 0], ["La", "1b", 0, 0, 0.5], ["Ag", "2h", 0.5, 0.5, 0.296]], "relaxed_in": "r²SCAN", "starting_structure": "a calculated one from the Alexandria database"}, "ground_state": {"method": "r²SCAN", "program": "our DFT code", "energy_above_hull_meV_per_atom": 23, "magnetic_order": "none"}, "run_times": {"this_property": ["Our DFT code, r²SCAN single point with Bader charges (4 atoms, 1,728 k-points): 20 s on 4 vCPUs (AMD EPYC)."]}}